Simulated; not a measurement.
{"material": "amorphous Nb₀.₈Si₀.₂O₁.₇₅N₀.₄₄ on 4H-SiC", "family": "amorphous insulators on GaN and silicon carbide", "design": {"channel": "4H-SiC", "host": "Nb", "guest": "Si", "share": 0.2, "nitrogen": 0.2}, "what": "one cell of amorphous Nb₀.₈Si₀.₂O₁.₇₅N₀.₄₄", "formula": "Nb27N15O59Si7", "method": "Quenched from the melt with the learned potential PET-MAD, which also gave the vibrations, and relaxed with its cell in r²SCAN (our DFT code). The gap with vibrations is from one snapshot, so its difference from the gap at rest is noisy. A gap is at Γ. It passes over one filled level for every 20 anions, and up to as many empty ones that are spread over fewer than ten atoms. The optical permittivity is from r²SCAN in VASP.", "check_against_measurements": {"summary": "Barriers for holes were compared with 18 photoemission values from three groups, mostly of simple oxides on GaN. A change of insulator within one group's values was 0.63 eV off, against 1.03 eV for predicting no change, but among the metal oxides alone it was hardly better than predicting no change. Barriers for electrons failed the same check (1.6 eV off, no better than no change), and oxynitrides, the interface's own dipole and the other properties are unchecked.", "properties": {"barrier for holes": {"bar": "missed, with an error in a change of 0.63 eV, where 0.5 was allowed and predicting no change gives 1.03", "least_change_taken_as_resolved": "0.65 eV"}}, "failed": {"barrier for electrons": "an error in a change of 1.63 eV, against a bar of 0.50 and 1.60 for predicting no change"}}, "known_limit": "Against 12 measured cases on GaN and SiC, ten of this method's conduction edges were within about 0.8 eV, as often high as low. MgO's was about 3 eV too low, and that of an oxide of Al and Ti 1.5 eV too high. So a change in the barrier for electrons between insulators was no better than predicting none.", "caveats": ["By our own rule, a cell is partly crystallised if its cations' strongest Bragg peak is over half a perfect crystal's. Glassy ones have 0.15 to 0.4 of it, and some lie between.", "The hybrid's gaps of these glasses can miss those of real films by about 2 eV either way. Silica's is 9.9 eV against a measured 8.9 (Afanas'ev and Stesmans, 2000), and MgO's barriers on GaN are 2.3 eV for holes and 0.1 for electrons, against a measured 1.2 and 2.8 (Supardan and colleagues, 2019)."], "quench_ps": 13.8, "partly_crystallised": false, "gap_ev": {"r2scan": 2.559, "hse06": 3.355, "dielectric_dependent_pbe0": 4.141, "dielectric_dependent_pbe0_with_vibrations": 4.013}, "cations": {"Nb": {"anions_around": 5.333, "median_bond_angstrom": 1.958}, "Si": {"anions_around": 4.143, "median_bond_angstrom": 1.649}}, "largest_force_left_ev_angstrom": 0.045, "structure_from_learned_potential": {"lattice_angstrom": [[12.289, 0.0, 0.0], [0.0, 12.289, 0.0], [0.0, 0.0, 12.289]], "sites_fractional": [["N", 0.5062, 0.1833, 0.3789], ["O", 0.1372, 0.6106, 0.3505], ["Nb", 0.1087, 0.1331, 0.2025], ["O", 0.0883, 0.9142, 0.5004], ["O", 0.5197, 0.8323, 0.2741], ["O", 0.1396, 0.8495, 0.0074], ["O", 0.9524, 0.5404, 0.4948], ["O", 0.9799, 0.6783, 0.1979], ["N", 0.3924, 0.5188, 0.1703], ["Nb", 0.0236, 0.934, 0.9294], ["N", 0.7955, 0.9688, 0.2031], ["Nb", 0.2845, 0.9968, 0.8515], ["O", 0.7005, 0.9383, 0.6885], ["O", 0.086, 0.1439, 0.561], ["O", 0.3146, 0.0834, 0.72], ["O", 0.9524, 0.5146, 0.758], ["O", 0.7952, 0.6159, 0.3133], ["O", 0.5037, 0.0158, 0.5403], ["Si", 0.4443, 0.3063, 0.9151], ["O", 0.7374, 0.0213, 0.9702], ["O", 0.8186, 0.6909, 0.6692], ["O", 0.6569, 0.3202, 0.1023], ["Si", 0.4401, 0.9023, 0.5604], ["Nb", 0.6333, 0.7016, 0.9603], ["Si", 0.3696, 0.1693, 0.3545], ["Nb", 0.9334, 0.1327, 0.5541], ["N", 0.4396, 0.2574, 0.174], ["O", 0.734, 0.7925, 0.8539], ["O", 0.8977, 0.8873, 0.5919], ["N", 0.3466, 0.3641, 0.9926], ["Nb", 0.7785, 0.9046, 0.0664], ["Nb", 0.8821, 0.6617, 0.0752], ["O", 0.3303, 0.8473, 0.8517], ["Nb", 0.7106, 0.0903, 0.6873], ["Nb", 0.812, 0.8357, 0.7321], ["O", 0.9643, 0.7557, 0.4244], ["O", 0.2076, 0.2353, 0.1447], ["O", 0.7641, 0.4405, 0.4483], ["O", 0.9549, 0.4749, 0.2995], ["Nb", 0.9469, 0.6093, 0.6331], ["N", 0.8578, 0.1114, 0.6867], ["N", 0.5254, 0.0348, 0.0996], ["Nb", 0.3211, 0.3656, 0.1362], ["Nb", 0.2589, 0.5841, 0.2444], ["O", 0.3387, 0.0856, 0.255], ["O", 0.644, 0.1445, 0.813], ["O", 0.4814, 0.1864, 0.9637], ["Nb", 0.4985, 0.7098, 0.3737], ["Nb", 0.2096, 0.8581, 0.141], ["O", 0.3643, 0.6492, 0.358], ["Nb", 0.9866, 0.6234, 0.3421], ["O", 0.6088, 0.8694, 0.0155], ["N", 0.3478, 0.9114, 0.1112], ["Nb", 0.4961, 0.8761, 0.1304], ["O", 0.2167, 0.8804, 0.311], ["O", 0.0718, 0.3387, 0.422], ["O", 0.4799, 0.2194, 0.5919], ["O", 0.4893, 0.7164, 0.0824], ["Si", 0.5416, 0.138, 0.5043], ["Nb", 0.8511, 0.5302, 0.8804], ["O", 0.6674, 0.1445, 0.5447], ["O", 0.2256, 0.7015, 0.1569], ["O", 0.3144, 0.9095, 0.5219], ["N", 0.8264, 0.521, 0.0459], ["O", 0.5685, 0.6166, 0.2527], ["O", 0.7886, 0.3867, 0.8908], ["Nb", 0.3512, 0.2192, 0.6693], ["Nb", 0.1717, 0.2381, 0.4546], ["N", 0.4957, 0.9723, 0.854], ["O", 0.9251, 0.8947, 0.8126], ["O", 0.8559, 0.2737, 0.3234], ["O", 0.9562, 0.1485, 0.1907], ["O", 0.2457, 0.291, 0.5913], ["Nb", 0.8316, 0.1031, 0.2728], ["O", 0.196, 0.4564, 0.1989], ["Nb", 0.6847, 0.5343, 0.3599], ["Nb", 0.5791, 0.2667, 0.244], ["O", 0.5561, 0.3737, 0.9003], ["Nb", 0.9065, 0.3783, 0.4086], ["N", 0.2939, 0.0757, 0.9789], ["Nb", 0.5854, 0.0547, 0.9382], ["O", 0.1254, 0.992, 0.1594], ["O", 0.6076, 0.4039, 0.2978], ["N", 0.5956, 0.5533, 0.0371], ["O", 0.1392, 0.9744, 0.8236], ["Nb", 0.6731, 0.419, 0.9939], ["O", 0.9203, 0.856, 0.0346], ["O", 0.0003, 0.0624, 0.9782], ["Si", 0.9969, 0.821, 0.5371], ["O", 0.9046, 0.277, 0.54], ["O", 0.3088, 0.1097, 0.4627], ["O", 0.3892, 0.294, 0.7931], ["N", 0.7452, 0.7389, 0.0764], ["O", 0.8739, 0.0731, 0.4194], ["O", 0.4553, 0.8512, 0.679], ["N", 0.0418, 0.7217, 0.6244], ["Nb", 0.2069, 0.9719, 0.4263], ["O", 0.5206, 0.7413, 0.8568], ["O", 0.4963, 0.811, 0.4846], ["Nb", 0.387, 0.1059, 0.1007], ["O", 0.5966, 0.6185, 0.455], ["O", 0.6905, 0.1603, 0.2509], ["N", 0.1305, 0.1116, 0.354], ["Si", 0.5063, 0.5915, 0.135], ["O", 0.9377, 0.657, 0.9323], ["O", 0.2946, 0.2812, 0.358], ["Si", 0.457, 0.8458, 0.8102], ["O", 0.7126, 0.5904, 0.8655]]}, "structure_after_r2scan": {"lattice_angstrom": [[12.76, -0.455, -0.328], [-0.455, 11.948, 0.079], [-0.328, 0.079, 11.751]], "sites_fractional": [["N", 0.5056, 0.188, 0.3797], ["O", 0.1623, 0.6231, 0.3585], ["Nb", 0.0838, 0.1161, 0.1691], ["O", 0.1488, 0.9114, 0.5107], ["O", 0.5277, 0.8248, 0.2829], ["O", 0.1509, 0.8598, 0.962], ["O", 0.9725, 0.5543, 0.5129], ["O", 0.9768, 0.6964, 0.2199], ["N", 0.3836, 0.5073, 0.1748], ["Nb", 0.0281, 0.9627, 0.9486], ["N", 0.7887, 0.9536, 0.2248], ["Nb", 0.2477, 0.979, 0.8402], ["O", 0.7153, 0.9551, 0.6777], ["O", 0.0952, 0.1494, 0.5537], ["O", 0.2983, 0.061, 0.7062], ["O", 0.9329, 0.5422, 0.7752], ["O", 0.7807, 0.6036, 0.2878], ["O", 0.5288, 0.0188, 0.5445], ["Si", 0.4211, 0.2986, 0.9046], ["O", 0.7238, 0.034, 0.9999], ["O", 0.8249, 0.7217, 0.6641], ["O", 0.6339, 0.2799, 0.077], ["Si", 0.4637, 0.898, 0.5455], ["Nb", 0.6187, 0.6971, 0.9665], ["Si", 0.3746, 0.178, 0.3357], ["Nb", 0.9505, 0.1129, 0.5698], ["N", 0.4218, 0.2363, 0.1831], ["O", 0.7285, 0.815, 0.874], ["O", 0.9652, 0.9487, 0.5851], ["N", 0.3374, 0.3468, 0.9957], ["Nb", 0.7733, 0.9025, 0.0751], ["Nb", 0.8487, 0.6313, 0.1307], ["O", 0.3346, 0.8523, 0.8496], ["Nb", 0.7246, 0.1145, 0.6894], ["Nb", 0.803, 0.8507, 0.7513], ["O", 0.9876, 0.7697, 0.4489], ["O", 0.1819, 0.2301, 0.1337], ["O", 0.7799, 0.4403, 0.4539], ["O", 0.963, 0.4951, 0.3077], ["Nb", 0.9493, 0.6387, 0.6458], ["N", 0.8675, 0.1358, 0.6979], ["N", 0.5233, 0.0363, 0.1077], ["Nb", 0.3073, 0.3497, 0.1426], ["Nb", 0.2633, 0.5779, 0.2435], ["O", 0.3342, 0.0622, 0.2617], ["O", 0.6615, 0.1664, 0.8178], ["O", 0.4626, 0.1793, 0.9556], ["Nb", 0.5143, 0.6941, 0.3869], ["Nb", 0.2104, 0.8433, 0.1166], ["O", 0.3787, 0.6389, 0.3673], ["Nb", 0.0195, 0.6362, 0.3621], ["O", 0.6105, 0.8533, 0.038], ["N", 0.3492, 0.9003, 0.1088], ["Nb", 0.4976, 0.8713, 0.1352], ["O", 0.2021, 0.8663, 0.2824], ["O", 0.0708, 0.3234, 0.3865], ["O", 0.4797, 0.2176, 0.602], ["O", 0.4762, 0.7061, 0.0823], ["Si", 0.5467, 0.1513, 0.5126], ["Nb", 0.8352, 0.5391, 0.8984], ["O", 0.6705, 0.1808, 0.5502], ["O", 0.2242, 0.6864, 0.1338], ["O", 0.3599, 0.9019, 0.4612], ["N", 0.7951, 0.4905, 0.0603], ["O", 0.5647, 0.6052, 0.2576], ["O", 0.7507, 0.3925, 0.8721], ["Nb", 0.3395, 0.2024, 0.6429], ["Nb", 0.1679, 0.2287, 0.428], ["N", 0.5232, 0.9714, 0.859], ["O", 0.9198, 0.9172, 0.8218], ["O", 0.8489, 0.2806, 0.3134], ["O", 0.9435, 0.1403, 0.1982], ["O", 0.256, 0.297, 0.5618], ["Nb", 0.8214, 0.0992, 0.2819], ["O", 0.1914, 0.4486, 0.2049], ["Nb", 0.6861, 0.5155, 0.363], ["Nb", 0.5756, 0.2429, 0.2325], ["O", 0.5285, 0.376, 0.8875], ["Nb", 0.9139, 0.374, 0.4134], ["N", 0.2819, 0.0669, 0.9657], ["Nb", 0.5897, 0.0822, 0.9392], ["O", 0.1061, 0.966, 0.1237], ["O", 0.6174, 0.3879, 0.2821], ["N", 0.5795, 0.5452, 0.0358], ["O", 0.1057, 0.0006, 0.8099], ["Nb", 0.6546, 0.4077, 0.9843], ["O", 0.9126, 0.8964, 0.0354], ["O", 0.0249, 0.1049, 0.9927], ["Si", 0.0388, 0.8484, 0.5547], ["O", 0.9327, 0.2756, 0.5356], ["O", 0.3154, 0.1195, 0.4614], ["O", 0.361, 0.2792, 0.7794], ["N", 0.7457, 0.7289, 0.0865], ["O", 0.8619, 0.0776, 0.435], ["O", 0.4388, 0.8584, 0.6718], ["N", 0.0504, 0.7525, 0.6636], ["Nb", 0.2359, 0.969, 0.3972], ["O", 0.5144, 0.743, 0.8529], ["O", 0.5346, 0.8006, 0.5038], ["Nb", 0.3821, 0.0857, 0.094], ["O", 0.6104, 0.597, 0.4652], ["O", 0.6807, 0.1442, 0.267], ["N", 0.1366, 0.0918, 0.3292], ["Si", 0.4962, 0.5804, 0.1358], ["O", 0.9171, 0.6507, 0.984], ["O", 0.2953, 0.2825, 0.3319], ["Si", 0.4543, 0.8529, 0.8083], ["O", 0.7081, 0.6058, 0.8712]]}, "run_times": ["r²SCAN and HSE06 on the channel's crystal in our DFT code (8 atoms): 8 s on 16 vCPUs (Intel Xeon).", "melt, quench and vibrations of the glass with PET-MAD, 6 runs (108 atoms): 2,073 to 2,268 s each on 4 vCPUs (AMD EPYC).", "r²SCAN relaxation of the glass in our DFT code, 6 runs (108 atoms): 486 to 886 s each on 16 vCPUs (AMD EPYC, Intel Xeon).", "levels of the glass in our DFT code, once with HSE06 and twice with dielectric-dependent PBE0, 6 runs (108 atoms): 306 to 888 s each on 16 vCPUs (AMD EPYC, Intel Xeon).", "melt and quench of the insulator on the channel with PET-MAD, 10 runs (274 atoms): 1,132 to 3,051 s each on 16 vCPUs (AMD EPYC).", "r²SCAN relaxation of the stack in our DFT code, 10 runs (370 atoms): 213 to 653 s each on 16 vCPUs (AMD EPYC, Intel Xeon)."]}